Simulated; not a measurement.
{"film": "amorphous In–Sn–Zn oxide (In:Sn:Zn = 3:1:2)", "defect": "an oxygen vacancy", "series": "Oxygen vacancies in amorphous In–Sn–Zn oxide (In:Sn:Zn = 3:1:2), from site to site", "method": "Plane-wave PAW DFT in our DFT code, at the one k-point (¼, ¼, ¼) and at the film's own fixed lattice. r²SCAN found the structures, with the middle of a smooth cutoff at 330 eV in the searches and then at 540 eV. HSE06, DD-PBE0 and HISS are single points at those structures, at 510 eV. DD-PBE0 has 1/ε∞ = 0.251 of exact exchange, by the film's calculated ε∞, and HISS is a double range-separated hybrid. An even number of electrons was relaxed without spin, and then tested for a lower magnetic state in r²SCAN, but in the hybrids only at saddles with a narrow gap. \"HSE06, relaxed\" is no single point, but has each structure converged again in HSE06. At each charge DFT relaxed starting structures about the site, and for a full shell that stayed there a learned potential proposed more. The lowest form at the site was taken, which needn't be the lowest in the cell. Where hops were searched, it then settled, step by step, into any lower minimum that it reaches with its electrons kept, either over less than 0.2 eV or, if that minimum is no hop away, by a way no higher than its lowest hop. Values are for the settled form unless they say otherwise. A vacancy lies at that O site of the perfect film which is left over when all O are matched to those by the least movement, so it can move while trapped electrons stay on some of the same metals. An ionised one often settles at another site, and its main level then includes that move. Annealing, which wasn't done, would let an ionised one find lower sites and the glass close up further about it, and so raise its levels. Where no other start held two electrons, some moved metals or an O by 1 to 3 Å to make room for them, and how fast such a form arises is unknown. A formation energy has the Fermi level at the conduction edge, counts O from ½O₂ and H from ½H₂ at rest, and has Kumagai and Oba's correction for a charge's images. A level (q/q′) is the Fermi level at which those charges tie. Levels are counted from the same method's conduction edge in the perfect cell, with its atoms at rest, so a negative one is in the gap and a positive one in the band. That edge is at Γ, from a 2×2×2 mesh. Electrons that spread over more than a quarter of the atoms are the band's, and give no value. Atoms' shares and charges, lengths and harmonic wavenumbers are r²SCAN's. A free energy adds the ideal gas and three modes for each atom that comes or goes, and no other change in the film's vibrations or edges. To see whether the glass itself had relaxed, each full shell's form was undone, with any missing O put back in the best of up to 25 holes. A form one hop away wasn't, and may include such a gain. It's the end of one of the lowest few hops, and others may end lower. A metal counts as bonded to O and to H within 2.65 and 2.45 Å for In, 2.6 and 2.35 Å for Sn and 2.5 and 2.25 Å for Zn. A bond to O is broken or made if it passes that by 0.15 Å on both sides. Coordinates are in Å from the O, the vacant site, the H or the middle of two H.", "film's_making": "The film is modelled by 6 cubic and periodic cells of 145 atoms, with no surface and no hydrogen of their own. They're fully oxidised (In at +3, Sn at +4, Zn at +2), so no cation dopes them, and they have no carriers. A learned potential cooled each from a melt, at 30 K/ps from 1,900 to 700 K, at no pressure. Its cations began mixed at random, and cells so small can't show whether they would separate. r²SCAN relaxed the cells to zero pressure, though a cube keeps a shear stress, mostly of 1 to 2 GPa, and aged them: it put a vacancy (neutral, and +2) or a proton at each O, or a hydride beside each metal atom, relaxed, undid that and relaxed again, and kept forms that were over 0.04 eV lower with no O–O or metal–metal bond. A wider search can still find lower ones. A sputtered or ALD film isn't made so, and its structure may differ.", "known_errors": "A random sample of defects was repeated, across some tens of amorphous oxides of In or Sn with various other cations. At the same structures, 34 r²SCAN levels differed in VASP by 0.03 eV, and 70 formation energies by 0.05 (root mean squares; 2 and 4% of the gap). From each method's conduction edge, 136 levels lay on average 0.53 eV higher in r²SCAN than in the RPA with G₀W₀'s edge, and 0.38 higher in HSE06 (20 and 14% of G₀W₀'s gap). DD-PBE0's and HISS's differed from the RPA's by 2 and 4% of it (root mean squares), though their gaps are 19 and 23% wider. None of those was a one-electron level, or that of a hydroxyl's own search. The following tests are of the same methods in amorphous In–Ga–Zn oxides, and not in this film. At 34 sites r²SCAN's search was repeated with twice the effort and another seed. Of their 60 forms, 49 kept their energy within 0.05 eV. Seven came out lower, by up to 0.4 eV (about 30% of r²SCAN's gap), and four higher, by up to 0.75. Forms in five compositions were relaxed again in cells eight times as large, in r²SCAN at the lower cutoff and with no new search. Some bare vacancies then gave their electrons to the band, and fell by 0.4 to 1.5 eV (30% of r²SCAN's gap or more), so the small cell can hold forms that a film wouldn't. They were all three neutral ones whose filled level lay within 0.3 eV of the conduction edge, three of 13 from there to 0.7, and seven of nine at +1 within 0.6, but none of 13 deeper forms. With electrons kept at the defect, 39 levels moved by 0.05 eV (root mean square; 4% of that gap), and 81 formation energies by 0.06, but 20 others, in which more than five atoms move over 0.5 Å, by 0.18 (15%). Where the ionised vacancy barely stays at its site, how far it settles depends on the search. ", "lab_check": "Nothing that this method gives for defects in this film has been checked against measurements. Against six measured amorphous oxides with Sn or Mg, HSE06's gaps were on average 31% too narrow, and HISS's and DD-PBE0's 12 and 15% off (root mean squares). What follows is of the same method in oxides of In, Ga and Zn alone. We found no measured thermodynamic level or formation energy of this defect in an amorphous film, so those and their trends with composition are unchecked. In crystalline ZnO, each method makes the vacancy deep, with no stable +1 charge, as is observed. Its filled level's depth there was 32% (1.0 eV) less than its absorption peak's energy in HSE06, which misses our bar of 0.8 eV, and 9 to 11% less in DD-PBE0 and HISS. With no bar set, 53 neutral vacancies' filled levels in amorphous InGaZnO₄ were compared with the mean optical depths of states in two sorts of transistor, which were put down to vacancies only by comparison with DFT. On average HSE06's were 17 and 31% too shallow, DD-PBE0's 36 and 13% too deep, and HISS's within 15%. HSE06's gap of amorphous InGaZnO₄ is 21% under measured ones, and DD-PBE0's and HISS's are 8 to 9% over.", "cell": {"atoms": "In30 Sn10 Zn20 O85", "side_Å": 12.28, "film's_density_g/cm³": 6.55}, "site": "cell 3, site 141 (In3), an O that was chosen at random, apart from its cell's others", "that_O_in_the_perfect_film": {"its_metals_(and_how_many_O_each_has)": "In at 2.04 Å (5 O), In at 2.13 Å (6 O), In at 2.16 Å (6 O)", "Bader_charge_e": -1.28, "electron's_potential_energy_over_the_mean_at_O_eV": 0.42, "atoms_within_3.5_Å_xyz": "O 0.00 0.00 0.00; In -1.22 -1.23 1.07; In 2.03 0.62 0.16; In -1.12 0.16 -1.84; O -2.02 -1.67 -1.09; O 2.24 -0.51 1.97; O -0.56 2.32 -1.96; O 2.79 -1.25 -0.67; O 0.37 -1.01 -2.96; O 1.74 2.58 0.60; Zn 0.16 3.21 -0.28; O -2.80 -0.05 1.61; O 2.22 1.23 -2.11; O -2.83 1.43 -1.00; In 2.15 -2.42 1.00"}, "cell's_gap_eV": {"r²SCAN": 1.08, "HSE06": 2.13, "DD-PBE0": 2.83, "HISS": 3.05, "HSE06, relaxed": 2.18}, "calculated_static_permittivity_in_the_correction": 14.7, "charges": [{"charge": "+2", "starting_structures": "27, of which 11 went to another place or bonding", "has_settled_at_another_O_site": {"its_metals_(and_how_many_O_each_has)": "Zn at 1.98 Å (4 O), Zn at 2.02 Å (5 O), In at 2.17 Å (6 O), In at 2.34 Å (5 O)", "Bader_charge_e": -1.29, "electron's_potential_energy_over_the_mean_at_O_eV": 0.32}, "from_the_chosen_site_Å": 2.84, "film's_change": {"furthest_move": "O by 2.72 Å", "move_over_0.5_Å": "3 O, 2 Zn and 1 In", "bonds_broken": "1 In–O and 2 Zn–O", "bonds_made": "3 In–O and 3 Zn–O"}, "atoms_within_3.5_Å_xyz": "In 1.01 1.97 -0.67; O 0.38 -1.49 1.99; O 1.96 1.45 1.17; Zn 1.11 -2.44 0.44; Zn -2.61 -1.07 -0.38; O -0.19 1.36 -2.54; O 2.33 0.57 -1.63; In 1.07 0.37 2.69; O -1.40 -2.56 -0.16; O -2.86 0.62 0.55; Zn 1.07 -0.19 -2.81; O -0.73 3.04 0.13; Zn -1.48 -2.25 1.75; O -0.64 1.54 2.85", "formation_energy_eV": {"r²SCAN": 1.94, "HSE06": 2.08, "DD-PBE0": 2.71, "HISS": 3.17, "HSE06, relaxed": 2.13}, "of_which_the_images'_correction_in_r²SCAN_eV": 0.38, "formation_energy_at_the_chosen_site,_before_it_settles_eV": {"r²SCAN": 2.75, "HSE06": 2.76, "DD-PBE0": 3.4, "HISS": 3.72, "HSE06, relaxed": 2.81}}, {"charge": "+1", "starting_structures": "4, of which 2 gave electrons to the conduction band", "trapped_electrons": {"of_the_highest_filled_level": "In with 4 O has 33% (and gains 0.50 e)"}, "film's_change": {"furthest_move": "In by 0.26 Å"}, "trapped_electrons'_Kohn–Sham_level_eV": {"r²SCAN": -0.58, "HSE06": -1.07, "DD-PBE0": -1.73, "HISS": -1.65, "HSE06, relaxed": -1.05}, "formation_energy_eV": {"r²SCAN": 3.32, "HSE06": 3.31, "DD-PBE0": 3.64, "HISS": 4.1, "HSE06, relaxed": 3.35}, "of_which_the_images'_correction_in_r²SCAN_eV": 0.13}, {"charge": "0", "starting_structures": "28, of which 4 gave electrons to the conduction band", "trapped_electrons": {"of_the_highest_filled_level": "In with 3 O has 35% (and gains 0.97 e)"}, "film's_change": {"furthest_move": "O by 0.89 Å", "move_over_0.5_Å": "1 O", "bonds_broken": "1 In–O", "bonds_made": "1 In–O"}, "atoms_within_3.5_Å_xyz": "In -0.98 -1.08 0.78; In 2.21 0.67 0.16; In -1.28 0.25 -2.00; O -1.96 -1.63 -1.17; O 0.37 -0.91 -2.80; O 2.26 -0.42 1.96; O -0.54 2.29 -1.91; O 2.79 -1.22 -0.65; O -2.66 -0.18 1.72; O 1.76 2.58 0.58; In 2.03 -2.35 1.03; Zn 0.18 3.28 -0.24; O 2.27 1.24 -2.07; O -2.83 1.44 -0.96", "trapped_electrons'_Kohn–Sham_level_eV": {"r²SCAN": -0.53, "HSE06": -1.02, "DD-PBE0": -1.67, "HISS": -1.49, "HSE06, relaxed": -1.06}, "formation_energy_eV": {"r²SCAN": 3.07, "HSE06": 2.91, "DD-PBE0": 2.93, "HISS": 3.43, "HSE06, relaxed": 2.92}}], "level_(+2/0)_from_the_conduction_edge_eV": {"r²SCAN": 0.57, "HSE06": 0.42, "DD-PBE0": 0.11, "HISS": 0.13, "HSE06, relaxed": 0.4}, "stable_charge_at_the_conduction_edge,_before_any_hop": {"r²SCAN": "+2", "HSE06": "+2", "DD-PBE0": "+2", "HISS": "+2", "HSE06, relaxed": "+2"}, "those_methods_agree_on_it": true, "levels_with_every_charge_at_the_chosen_site_eV": {"(+2/0)": {"r²SCAN": 0.16, "HSE06": 0.07, "DD-PBE0": -0.23, "HISS": -0.15, "HSE06, relaxed": 0.05}, "(+2/+1)": {"r²SCAN": 0.56, "HSE06": 0.55, "DD-PBE0": 0.24, "HISS": 0.38, "HSE06, relaxed": 0.54}, "(+1/0)": {"r²SCAN": -0.24, "HSE06": -0.4, "DD-PBE0": -0.71, "HISS": -0.68, "HSE06, relaxed": -0.43}}, "correlation_energy_U_there,_the_second_electron's_level_less_the_first's_eV": {"r²SCAN": -0.81, "HSE06": -0.95, "DD-PBE0": -0.95, "HISS": -1.06, "HSE06, relaxed": -0.97}, "notes": ["At charge +1, in r²SCAN, the highest filled level lies over the conduction edge or within 0.6 eV of it, so in a larger cell the band may take its electrons."], "note_on_the_runs": "A run of rough relaxations has up to four, with the time of all and the steps of the longest.", "run_times": ["rough r²SCAN relaxations of a search, in our DFT code, 41 runs (144 to 145 atoms): 52 to 1,795 s each on 4 vCPUs (AMD EPYC, Intel Xeon).", "relaxations with a learned potential, and not DFT, 2 runs (144 atoms): 6 s each on one shared H100.", "r²SCAN relaxation and single point, in our DFT code, 5 runs (144 to 145 atoms): 121 to 386 s each on 8 vCPUs (AMD EPYC).", "single points in HSE06, DD-PBE0, HISS, with the search for lower states, in our DFT code, 5 runs (144 to 145 atoms): 38 to 101 s each on one H100.", "HSE06 relaxation and single point, in our DFT code, 5 runs (144 to 145 atoms): 22 to 41 s each on one H100.", "the molecule O₂ in each method, in our DFT code (2 atoms): 559 s on 8 vCPUs (Intel Xeon).", "r²SCAN force constants by finite differences, in our DFT code (145 atoms): 197 s on 8 vCPUs (AMD EPYC).", "single points in r²SCAN, HSE06, DD-PBE0, HISS, with the search for lower states, in our DFT code (145 atoms): 116 s on one H100.", "single points in HSE06, with the search for lower states, in our DFT code (145 atoms): 33 s on one H100."]}